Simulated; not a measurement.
{"formula": "Zr3PdPt2Zn2In", "space_group": "Amm2", "property": "Bader charges", "method": {"name": "r²SCAN, with Bader's analysis of the density", "program": "our DFT code", "known_error": "In our tests on over 100 crystals, our DFT code's and VASP's mean charges of an element differed by 0.01 e in the median, and by about 0.3 e at most, in perchlorates, where our DFT code's match a calculation with all the electrons."}, "notes": ["A Bader charge is not an oxidation state: in a salt it's usually smaller, and in an alloy it also counts how the atoms share the space.", "Our own script averages the atoms' charges, and gives any maximum of the density on a bond between two like atoms of a non-metal or metalloid to those atoms.", "Electrons between the atoms, as in an electride, count as an atom's unless the density has a maximum there.", "The values leave out spin–orbit coupling."], "structure": {"cell": {"a": 3.504, "b": 12.627, "c": 7.35}, "sites": [["Zr", "2a", 0, 0, 0], ["Zr", "4d", 0, 0.2076, 0.4087], ["Pd", "2a", 0, 0, 0.6263], ["Pt", "4e", 0.5, 0.1672, 0.1021], ["Zn", "4e", 0.5, 0.1352, 0.7383], ["In", "2b", 0.5, 0, 0.3508]], "relaxed_in": "r²SCAN", "starting_structure": "a calculated one from the Open Quantum Materials Database"}, "values": {"mean_charges_e": {"Zr": 1.72, "Pd": -1.15, "Pt": -1.96, "Zn": -0.05, "In": 0.01}, "mean_basin_volumes_Å3": {"Zr": 14.1, "Pd": 20.5, "Pt": 25.1, "Zn": 15.0, "In": 19.7}}, "ground_state": {"method": "r²SCAN", "program": "our DFT code", "energy_above_hull_meV_per_atom": 0, "magnetic_order": "none"}, "run_times": {"this_property": ["Our DFT code, r²SCAN single point with Bader charges (9 atoms, 528 k-points): 52 s on 4 vCPUs (AMD EPYC)."]}}